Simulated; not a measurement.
{"formula": "Cu3SiO4", "space_group": "I-42m", "property": "relaxed structure and formation energy", "method": {"name": "r²SCAN", "program": "dft", "known_error": "On oxides and halides in our tests, it missed measured formation enthalpies by 0.07 eV per atom and volumes by 1% on average. Its competing phases and elements may have used any of our builds. Put on one zero, their energies agreed within 0.13 meV per atom in nine of ten, but about one magnetic run in fifty ended in another state."}, "notes": ["A learned potential took the relaxation's first steps, and DFT finished it. No distortion of lower symmetry was looked for, except any that an order of spins or orbitals brings, so the crystal may be unstable against one.", "The hull is built from a list of measured and predicted phases of these elements, in the same method. Most of those were relaxed by a learned potential and then loosely by DFT, which in a few left the potential's cell as it was.", "In our tests the cohesive energies of 22 transition metals missed by 0.4 eV per atom on average, and a compound carries its elements' errors in proportion.", "The states at the Fermi level are averaged over about 0.1 eV.", "A label such as Cu1 counts that element's sites, in the structure's order.", "The formation energy is relative to fcc Cu, diamond Si and O₂ molecules.", "Our list of phases has no other structure of this formula, so none was compared.", "r²SCAN binds monovalent Cu in oxides too weakly against divalent Cu and the metal, by about 0.1 eV for each Cu atom in our test against measurement. So it makes Cu₂O unstable against CuO and Cu, though the real one is stable.", "Without a U, r²SCAN can turn an insulating oxide or halide with moments into a metal.", "r²SCAN can give a metal moments that are too large, or that the real one lacks, and can choose the wrong order."], "caution": "Some of these results are doubtful; see the notes after them.", "values": {"formation_energy_eV_per_atom": -1.374, "energy_above_hull_meV_per_atom": 144, "cohesive_energy_eV_per_atom": 4.84, "band_gap_eV": 0.0, "states_at_fermi_level_per_eV_per_atom": 0.61, "unenhanced_sommerfeld_coefficient_mJ_per_K2_per_mol_of_atoms": 1.45, "density_g_per_cm3": 5.34, "volume_Å3_per_atom": 10.98, "magnetic_order": "ferromagnetic", "kind_of_order_is_decided_in_this_method": false, "net_moment_μB_per_formula_unit": 1.0, "dimensions_of_bonding": 3, "is_polar": false, "nearest_neighbours_Å": {"Si–O": 1.64, "Cu–O": 2.03}, "neighbours": {"Cu1": "4 O at 2.03 Å [CuO₄ tetrahedron, angles 102 to 125°]", "Cu2": "4 O at 2.04 Å [CuO₄ tetrahedron, angles 102 to 113°]", "Si": "4 O at 1.64 Å [SiO₄ tetrahedron]", "O": "1 Si at 1.64 Å and 3 Cu (1 at 2.03 and 2 at 2.04 Å)"}, "shortest_distances_of_other_pairs_Å": {"Cu–Cu": 3.14, "Cu–Si": 3.14}, "lowest_mixture_of_other_formulas": [{"formula": "CuO", "space_group": "C2/c", "share_of_atoms": 0.5, "formation_energy_eV_per_atom": -0.771, "structure_is_from": "the Materials Project"}, {"formula": "SiO2", "space_group": "P3_221", "share_of_atoms": 0.375, "formation_energy_eV_per_atom": -3.021, "structure_is_from": "the Materials Project"}, {"formula": "Cu", "share_of_atoms": 0.125}], "energy_above_that_mixture_meV_per_atom": 144}, "structure": {"cell": {"a": 4.44, "c": 8.912}, "sites": [["Cu", "2a", 0, 0, 0], ["Cu", "4d", 0, 0.5, 0.25], ["Si", "2b", 0, 0, 0.5], ["O", "8i", 0.2137, 0.2137, 0.3947]], "relaxed_in": "r²SCAN", "before_relaxation": {"source": "a calculated one from the Open Quantum Materials Database", "space_group": "I-42m", "cell": {"a": 4.447, "c": 8.862}, "sites": [["Cu", "2a", 0, 0, 0], ["Cu", "4d", 0, 0.5, 0.25], ["Si", "2b", 0, 0, 0.5], ["O", "8i", 0.2143, 0.2143, 0.393]]}}, "notes_on_the_results": {"notes": ["Through its 4 O, each Cu shares corners with 8 Cu (Cu–O–Cu 100 to 101°) and 4 Si. Through its 4 O, Si shares corners with 12 Cu.", "The magnetic order is undecided, since the lowest states are too close to rank with confidence.", "The Cu ions lie on a symmetry axis and, by a rough count from the net moment, may have their d level partly filled, and no run started from a Jahn–Teller distortion that alternates from ion to ion. So r²SCAN could have missed a gap that needs such a distortion, or an order of the orbitals or charges."]}, "run_times": {"relaxation_and_ground_state": ["The learned potential PET-MAD, first guess at the structure, which DFT may not use (8 atoms): 13 s on 4 vCPUs (AMD EPYC).", "r²SCAN single point, 9 runs: from 9 s (8 atoms, 288 k-points, light settings) to 31 s (8 atoms, 972 k-points, spin-polarised) on 4 vCPUs, summing to 3.0 min.", "r²SCAN single point, 5 runs (16 atoms, spin-polarised): from 8 s (144 k-points, light settings) to 32 s (512 k-points) on 16 vCPUs (AMD EPYC), summing to 76 s.", "r²SCAN relaxation (8 atoms, 432 k-points, spin-polarised, 5 steps): 25 s on 4 vCPUs (Intel Xeon 6975P-C).", "r²SCAN relaxation (16 atoms, 240 k-points, spin-polarised, 10 steps): 37 s on 16 vCPUs (AMD EPYC).", "r²SCAN single point (16 atoms, 60 k-points, spin-polarised): 21 s on 4 vCPUs (AMD EPYC).", "r²SCAN single point (16 atoms, 480 k-points, spin-polarised): 35 s on 16 vCPUs (AMD EPYC).", "r²SCAN relaxation (16 atoms, 240 k-points, spin-polarised, 7 steps): 44 s on 16 vCPUs (AMD EPYC).", "r²SCAN single point with band energies, 2 runs (8 atoms, 1,024 k-points, spin-polarised): 29 s (bands at 19 k-points) and 45 s (bands at 210 k-points) on 4 vCPUs (Intel Xeon 6975P-C).", "Together these used 72 vCPU-minutes."]}}